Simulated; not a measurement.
{"material": "amorphous SiO₂/largely crystalline HfO₂ with an oxide layer of 75% Lu and 25% Zr", "family": "dipole layers between amorphous silica and largely crystalline hafnia", "design": {"dopant": "Lu", "codopant": "Zr", "share": 25}, "added_cations_1e14_per_cm2": {"Lu": 5.44, "Zr": 1.81}, "method": "Learned potentials made this structure. NEP89 quenched the two films, and PET-MAD relaxed them, and then, with every mass set to 25 u, melted the middle of the stack at 5000 K, held it at 3200 K for 4.5 ps, cooled it to 1400 K in 9 ps and then to 100 K, and relaxed it. r²SCAN at 500 eV (PAW, Γ point, dipole correction) then relaxed it for up to 12 steps, towards 0.12 eV/Å. Atoms tagged 0 stayed where the potentials put them, and those tagged 2 moved as one body. The undoped stacks' and crystalline oxides' values were calculated beforehand in the DFT code, with the same PAW files. A threshold shift is the vacuum step of a blank, which is the same stack with a layer of HfO₂, less this stack's.", "check_against_measurements": "This method missed its check: for six elements, differences between mean shifts were 0.32 V off, where 0.25 was allowed and predicting no change gives 0.44. That supports a large change's direction, and not its size. The other quantities are unchecked. No measured shift was compared for Lu. No measured shift was compared for Zr.", "limits": "There is no silicon channel, gate metal or fixed charge, and the layer was put at the interface by hand. The potentials have no explicit long-range electrostatics. PET-MAD's energies favour large dipoles more than r²SCAN's do, so it probably exaggerates differences between layers. The slab's free faces can set its gap. The melt's height is fixed by an assumed volume for each oxide, which the added thickness mostly repeats.", "note": "This is one small glass. Its step scatters from glass to glass by 0.6 to 1.2 V, depending on the layer, so only the mean of many is a prediction. A state's shares are as the DFT code divides it among the atoms, and another division would give other shares.", "zero_of_the_shifts": "The blank only adds HfO₂ to HfO₂, which should shift nothing, yet its vacuum step lies 0.26 ± 0.05 V from that of the stack with no layer, for an unknown cause. So the zero of these shifts is unsure by about that much, and those from the blank were mostly more negative than the measured ones. This layer's mean shift is negative from the blank and positive from the stack with no layer, so the calculation doesn't show which way it moves a threshold.", "threshold_shift_of_all_cells_V": {"mean": -0.255, "standard_error": 0.071, "cells": 127, "mean_from_the_stack_with_no_layer": 0.009}, "r2SCAN": {"vacuum_step_hafnia_less_silica_eV": -1.241, "slab_gap_eV": 3.786, "highest_filled_state_shares": {"Si": 0.03, "O": 0.93, "Hf": 0.0, "Lu": 0.04, "Zr": 0.0}, "lowest_empty_state_shares": {"Si": 0.0, "O": 0.46, "Hf": 0.37, "Lu": 0.12, "Zr": 0.05}, "threshold_shift_V": -0.155, "largest_force_left_eV_per_angstrom": 1.171, "dopants": {"Lu": {"effective_coordination_number": 4.99, "oxygen_bond_angstrom": 2.211, "share_of_its_oxygens_on_Si": 0.56, "share_of_its_oxygens_on_Hf": 0.59}, "Zr": {"effective_coordination_number": 4.84, "oxygen_bond_angstrom": 2.042, "share_of_its_oxygens_on_Si": 0.2, "share_of_its_oxygens_on_Hf": 0.8}}, "Si_O_Si_bridges": 41, "oxygens_on_one_Si": 14, "O_O_bonds": 0}, "structure_from_the_learned_potentials": {"cell_angstrom": [10.5, 10.5, 29.0], "elements": "Si O O Si O O O O O O O O O O Si O O O O Si O Si O Si O O O Si O O Si O Si Si O O O O O Si O O Si Si Si Si Si O O O O O O Si Si O O O Si Si Si Si O O O O O O Si Si O O O O Hf O O Hf Hf O O Hf O O O O O Hf Hf O O Hf Hf O O Hf O O O O O Hf O O O Hf Hf Hf O O Hf O O O Hf O O O O O O O O Hf O Hf Hf Hf Hf O O O O O O O O Hf Hf Hf Hf O O O O O Lu Zr Lu O O O O Lu O Zr Lu O Lu Lu O O O O O", "tags": "100111110011010010000000101011011001100100010100000110010011110011111001221221222221111112221121211121212221121212221122112211212111221212221111111111111111111111111", "positions_angstrom": [[5.56, 5.205, 9.975], [6.033, 1.217, 6.426], [3.886, 8.082, 8.742], [1.592, 4.797, 13.134], [0.204, 2.084, 11.438], [8.732, 6.677, 12.398], [0.052, 0.649, 9.315], [6.944, 5.606, 10.63], [4.447, 2.524, 8.152], [1.002, 2.716, 5.389], [4.393, 6.011, 10.901], [8.136, 1.839, 11.638], [8.086, 0.843, 8.111], [1.601, 7.923, 9.921], [3.244, 1.565, 8.682], [6.092, 9.52, 7.958], [2.366, 5.504, 14.446], [9.304, 9.105, 8.16], [6.905, 5.936, 6.154], [1.547, 9.244, 5.993], [5.449, 5.414, 8.405], [9.769, 4.477, 8.621], [0.288, 3.91, 7.521], [2.596, 6.413, 6.116], [6.732, 10.203, 12.439], [10.462, 9.365, 5.713], [8.46, 10.063, 10.467], [6.982, 0.121, 7.128], [0.099, 2.759, 16.1], [5.521, 1.503, 14.626], [2.14, 1.703, 6.004], [9.177, 3.179, 9.456], [6.529, 1.6, 15.85], [4.805, 9.402, 8.929], [7.857, 9.764, 6.06], [4.951, 4.766, 13.118], [0.024, 8.411, 11.852], [8.753, 5.523, 7.931], [1.642, 5.239, 5.518], [4.138, 4.594, 11.725], [5.622, 3.816, 6.253], [9.032, 7.354, 6.097], [8.516, 5.862, 6.367], [8.151, 0.221, 11.918], [4.952, 2.414, 6.602], [1.096, 1.059, 10.504], [9.152, 8.893, 6.525], [4.192, 6.049, 6.096], [2.104, 0.169, 5.452], [2.278, 7.878, 5.411], [9.487, 4.816, 5.506], [2.457, 1.861, 10.059], [1.681, 10.27, 11.245], [5.515, 5.344, 6.769], [2.284, 7.912, 8.493], [5.204, 9.428, 10.506], [2.138, 6.531, 7.671], [2.01, 1.713, 7.64], [9.117, 10.445, 9.04], [1.519, 8.628, 11.388], [9.723, 5.663, 11.554], [9.268, 2.836, 11.048], [3.814, 0.082, 8.52], [1.738, 9.137, 7.596], [10.172, 5.45, 9.968], [9.217, 10.432, 13.119], [2.633, 4.158, 12.067], [4.967, 3.743, 10.592], [5.299, 9.487, 12.138], [0.465, 4.179, 5.931], [3.65, 2.209, 5.654], [5.352, 8.057, 12.938], [7.289, 10.054, 23.545], [2.041, 3.043, 23.562], [1.645, 3.94, 15.79], [2.041, 10.047, 23.55], [4.484, 6.54, 23.611], [2.302, 8.356, 19.511], [5.913, 3.043, 22.071], [9.728, 3.047, 23.608], [7.288, 3.05, 23.538], [0.668, 10.048, 22.078], [9.73, 6.55, 23.602], [3.571, 9.98, 19.77], [6.956, 5.437, 14.64], [1.553, 0.779, 14.646], [3.359, 6.428, 19.497], [4.879, 3.06, 18.299], [7.398, 8.177, 19.51], [2.041, 6.55, 23.561], [4.484, 3.038, 23.606], [0.67, 3.049, 22.087], [2.207, 4.75, 19.465], [3.475, 9.782, 15.582], [10.053, 4.798, 21.793], [4.989, 9.902, 18.239], [2.077, 8.295, 21.598], [1.06, 10.005, 20.019], [1.099, 4.633, 17.725], [6.085, 2.974, 16.594], [7.325, 8.297, 21.593], [7.3, 6.589, 16.13], [10.052, 8.299, 21.787], [0.872, 6.56, 19.834], [2.08, 4.8, 21.605], [8.583, 8.298, 23.175], [3.333, 1.29, 23.184], [7.477, 4.821, 19.466], [6.244, 9.834, 19.782], [7.327, 4.805, 21.589], [2.378, 1.119, 19.519], [4.484, 10.04, 23.609], [8.877, 8.811, 18.15], [9.73, 10.048, 23.601], [8.58, 1.298, 23.172], [7.324, 1.298, 21.587], [1.365, 0.936, 17.785], [6.052, 3.362, 19.828], [10.052, 1.301, 21.788], [4.797, 1.291, 21.787], [4.84, 6.587, 15.894], [6.389, 8.144, 17.642], [4.802, 4.794, 21.796], [3.333, 8.29, 23.184], [6.552, 5.4, 17.681], [4.784, 6.564, 18.015], [8.58, 4.798, 23.176], [1.437, 9.851, 16.23], [5.914, 10.044, 22.076], [0.911, 3.008, 19.957], [3.772, 8.339, 17.927], [3.887, 4.685, 17.569], [2.077, 1.302, 21.599], [4.8, 8.292, 21.793], [8.09, 1.32, 15.526], [7.29, 6.549, 23.555], [8.651, 3.56, 18.729], [0.671, 6.548, 22.084], [5.919, 6.544, 22.081], [3.336, 4.791, 23.189], [8.179, 9.769, 16.461], [6.051, 6.655, 19.872], [3.281, 2.929, 15.379], [8.675, 6.544, 19.493], [0.801, 3.615, 13.91], [6.388, 0.291, 16.898], [9.849, 8.344, 13.72], [10.153, 7.028, 18.167], [6.6, 6.303, 12.599], [4.15, 1.226, 18.052], [3.331, 3.068, 19.604], [2.608, 8.063, 12.417], [4.136, 10.43, 12.787], [10.373, 2.697, 18.166], [9.982, 10.176, 15.798], [3.588, 0.9, 14.402], [3.27, 7.76, 14.314], [1.213, 8.301, 14.928], [4.975, 4.503, 15.23], [10.102, 1.573, 14.377], [0.621, 5.833, 12.414], [1.133, 8.379, 17.785], [7.92, 8.336, 15.165], [9.15, 4.163, 11.949], [9.212, 6.28, 16.61]]}, "structure_after_r2SCAN": {"cell_angstrom": [10.5, 10.5, 29.0], "elements": "Si O O Si O O O O O O O O O O Si O O O O Si O Si O Si O O O Si O O Si O Si Si O O O O O Si O O Si Si Si Si Si O O O O O O Si Si O O O Si Si Si Si O O O O O O Si Si O O O O Hf O O Hf Hf O O Hf O O O O O Hf Hf O O Hf Hf O O Hf O O O O O Hf O O O Hf Hf Hf O O Hf O O O Hf O O O O O O O O Hf O Hf Hf Hf Hf O O O O O O O O Hf Hf Hf Hf O O O O O Lu Zr Lu O O O O Lu O Zr Lu O Lu Lu O O O O O", "tags": "100111110011010010000000101011011001100100010100000110010011110011111001221221222221111112221121211121212221121212221122112211212111221212221111111111111111111111111", "positions_angstrom": [[5.591, 4.898, 9.885], [6.033, 1.217, 6.426], [3.886, 8.082, 8.742], [1.531, 5.07, 13.072], [0.206, 2.009, 11.488], [8.566, 6.739, 12.005], [0.04, 0.621, 9.347], [7.004, 4.879, 10.568], [4.447, 2.524, 8.152], [1.002, 2.716, 5.389], [4.741, 6.026, 10.852], [8.137, 1.867, 11.637], [8.086, 0.843, 8.111], [1.502, 7.881, 9.853], [3.244, 1.565, 8.682], [6.092, 9.52, 7.958], [2.392, 5.672, 14.35], [9.304, 9.105, 8.16], [6.905, 5.936, 6.154], [1.547, 9.244, 5.993], [5.449, 5.414, 8.405], [9.769, 4.477, 8.621], [0.288, 3.91, 7.521], [2.596, 6.413, 6.116], [6.703, 10.268, 12.44], [10.462, 9.365, 5.713], [8.407, 10.07, 10.459], [6.982, 0.121, 7.128], [0.173, 2.915, 16.023], [5.572, 1.867, 14.244], [2.14, 1.703, 6.004], [9.229, 3.162, 9.46], [6.556, 1.811, 15.502], [4.805, 9.402, 8.929], [7.857, 9.764, 6.06], [4.75, 4.635, 12.955], [0.022, 8.533, 11.78], [8.753, 5.523, 7.931], [1.642, 5.239, 5.518], [3.977, 4.722, 11.562], [5.622, 3.816, 6.253], [9.032, 7.354, 6.097], [8.516, 5.862, 6.367], [8.14, 0.244, 11.91], [4.952, 2.414, 6.602], [1.112, 1.017, 10.508], [9.152, 8.893, 6.525], [4.192, 6.049, 6.096], [2.104, 0.169, 5.452], [2.278, 7.878, 5.411], [9.487, 4.816, 5.506], [2.435, 1.87, 10.055], [1.804, 10.229, 11.167], [5.515, 5.344, 6.769], [2.284, 7.912, 8.493], [5.188, 9.477, 10.506], [2.138, 6.531, 7.671], [2.01, 1.713, 7.64], [9.101, 10.435, 9.048], [1.522, 8.603, 11.302], [9.665, 5.684, 11.483], [9.296, 2.828, 11.048], [3.814, 0.082, 8.52], [1.738, 9.137, 7.596], [10.216, 5.446, 9.948], [9.218, 10.447, 13.085], [2.387, 4.724, 11.755], [4.558, 3.704, 10.417], [5.346, 9.447, 12.124], [0.465, 4.179, 5.931], [3.65, 2.209, 5.654], [5.45, 7.966, 12.786], [7.203, 10.205, 23.12], [1.955, 3.194, 23.138], [1.723, 4.11, 15.689], [1.956, 10.199, 23.126], [4.399, 6.691, 23.187], [2.159, 8.475, 19.112], [5.828, 3.194, 21.646], [9.643, 3.198, 23.184], [7.203, 3.202, 23.114], [0.583, 10.2, 21.654], [9.644, 6.702, 23.178], [3.483, 10.044, 19.31], [6.907, 5.489, 14.321], [1.639, 0.88, 14.364], [3.293, 6.539, 19.168], [4.79, 3.222, 17.952], [7.341, 8.394, 19.068], [1.955, 6.702, 23.136], [4.399, 3.189, 23.182], [0.585, 3.201, 21.663], [2.076, 4.933, 19.086], [3.6, 10.217, 15.737], [9.968, 4.949, 21.368], [4.854, 9.992, 17.72], [1.992, 8.447, 21.174], [0.972, 10.172, 19.612], [1.009, 5.278, 17.313], [6.115, 3.109, 16.36], [7.24, 8.449, 21.169], [7.148, 6.807, 15.706], [9.966, 8.45, 21.362], [0.788, 6.71, 19.52], [1.994, 4.952, 21.181], [8.498, 8.45, 22.751], [3.247, 1.442, 22.759], [7.447, 4.973, 19.023], [6.103, 9.967, 19.339], [7.241, 4.957, 21.165], [2.417, 1.259, 19.154], [4.398, 10.192, 23.184], [8.699, 9.214, 17.79], [9.644, 10.2, 23.177], [8.494, 1.449, 22.748], [7.238, 1.45, 21.162], [1.42, 1.029, 17.454], [5.999, 3.535, 19.43], [9.967, 1.453, 21.364], [4.712, 1.443, 21.362], [4.868, 6.757, 15.535], [6.247, 8.274, 17.261], [4.717, 4.946, 21.371], [3.247, 8.441, 22.76], [6.467, 5.522, 17.266], [4.708, 6.692, 17.7], [8.495, 4.949, 22.751], [1.47, 9.986, 16.016], [5.829, 10.195, 21.652], [0.762, 3.163, 19.448], [3.606, 8.386, 17.509], [3.746, 4.832, 17.141], [1.991, 1.454, 21.174], [4.715, 8.443, 21.369], [8.147, 1.593, 15.288], [7.205, 6.701, 23.13], [8.687, 3.749, 18.31], [0.586, 6.7, 21.659], [5.834, 6.696, 21.656], [3.25, 4.943, 22.764], [8.159, 9.992, 16.061], [6.003, 6.787, 19.466], [3.318, 2.974, 15.325], [8.604, 6.71, 18.892], [0.951, 3.739, 13.791], [6.32, 0.424, 16.415], [9.911, 8.282, 13.645], [10.213, 6.844, 17.644], [6.552, 6.149, 12.291], [4.182, 1.387, 17.85], [3.227, 3.264, 19.233], [2.615, 7.882, 12.208], [4.149, 10.153, 12.976], [10.098, 2.389, 17.916], [10.046, 10.416, 15.602], [3.646, 1.082, 14.327], [3.462, 7.926, 14.057], [1.394, 8.485, 14.662], [4.969, 4.593, 15.022], [10.201, 1.739, 14.154], [0.343, 6.05, 12.61], [0.947, 8.454, 17.43], [7.842, 8.54, 14.799], [9.275, 4.15, 11.964], [9.146, 6.607, 15.997]]}, "run_times": ["melt and quench of 2 cells with the learned potential PET-MAD, 64 runs (165 atoms): 2,137 to 4,841 s each on 4 vCPUs (AMD EPYC, Intel Xeon).", "r²SCAN relaxation, 127 runs (165 atoms): 140 to 736 s each on 16 vCPUs (AMD EPYC, Intel Xeon).", "HSE06 single point, 4 runs (165 atoms): 404 to 910 s each on 16 vCPUs (AMD EPYC, Intel Xeon)."]}